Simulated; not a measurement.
{"formula": "SrMoO4", "space_group": "I4_1/a", "property": "an insulator's quasiparticle gap, as photoemission measures it", "method": {"name": "a repeat of G₀W₀, starting from the crystal as relaxed in r²SCAN", "program": "VASP 6.6.1", "settings": {"start": "r²SCAN"}, "as_run": ["G₀W₀ was repeated only on a coarser k-mesh and with the smaller bases, with no estimate of the repeat's own error. The corrections for finer meshes and for the largest basis are our DFT code's in both results, and are unchecked."], "by_quantity": ["band gap, least direct gap: G₀W₀ from r²SCAN"], "the_first_calculation_in_general": "One step of many-body perturbation theory corrects a starting functional's band edges for screened exchange and correlation. Excitons, phonons and spin–orbit coupling, which usually lower absorption edges, are left out. Started from r²SCAN it averaged 0.1 eV above 24 simple solids' measured gaps, and started from HSE06 0.3, scattering by 0.2. From r²SCAN, shallow filled d levels left gaps too narrow, by 1.4 eV in CuCl and 0.5 in ZnO, probably partly because our basis is incomplete. Our DFT code calculates the quasiparticle levels. Our own scripts extrapolate them in plane waves and k-points, interpolate the corrections onto the crystal's denser bands, and for heavy atoms may estimate spin–orbit coupling from its effect in r²SCAN."}, "notes": ["VASP repeated G₀W₀ from r²SCAN on the ground state's structure, with its own PAW files, on 16 k-points. VASP also repeated the runs that extrapolate the basis, up to a cutoff of 165 eV in the screening, on a coarse mesh. The corrections for finer meshes and higher cutoffs are our DFT code's."], "caution": "Some of these results are doubtful; see the notes after them.", "values": {"band_gap_by_G₀W₀_from_r²SCAN_in_eV": 6.18, "least_direct_gap_by_G₀W₀_from_r²SCAN_in_eV": 6.18, "excess_of_the_least_direct_gap_over_the_band_gap_by_G₀W₀_from_r²SCAN_in_eV": 0}, "structure": {"origin_choice": 2, "cell": {"a": 5.411, "c": 11.987}, "sites": [["Sr", "4a", 0, 0.25, 0.125], ["Mo", "4b", 0, 0.25, 0.625], ["O", "16f", 0.138, 0.0137, 0.7065]], "relaxed_in": "r²SCAN", "starting_structure": "a measured one from the Crystallography Open Database"}, "notes_on_the_results": {"notes": ["Band gap by G₀W₀: 6.18 eV with VASP's runs in place of those of our DFT code, against 6.23 from our DFT code alone.", "G₀W₀ was repeated only on a coarser k-mesh and with the smaller bases, with no estimate of the repeat's own error. The corrections for finer meshes and for the largest basis are our DFT code's in both results, and are unchecked."]}, "run_times": {"this_calculation": ["VASP, G₀W₀@r²SCAN quasiparticle energies with their ground state, 4 runs (12 atoms): from 1.9 min (4 k-points, 448 bands, 100 eV screening cutoff) to 8.4 min (16 k-points, 448 bands, 100 eV screening cutoff) on 16 vCPUs (AMD EPYC), summing to 20 min."]}}